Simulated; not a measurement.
{"material": "amorphous Si₆₅Na₃₀B₅ oxide", "nominal_atomic_percent": {"B": 1.98, "Na": 11.88, "O": 60.4, "Si": 25.74}, "how_its_cells_were_made": "The learned potential PET-MAD-S 1.6 cooled 6 melts of about 101 atoms (starting temperature 4100 to 4500 K) at 110 to 120 K/ps, with its pressure corrected to DFT's, to 45% of their starting temperature, and then to 300 K in a few ps. VASP, in r²SCAN+rVV10 without spin, then relaxed each glass's atoms and volume at 0 K. Springs kept the hot anions from pairing. So fast a quench leaves more disorder than a real glass has, and the composition may really crystallise or unmix.", "cell": "Number 1 of 6. One cell's values scatter about the glass's.", "atoms_in_the_cell": {"B": 2, "Na": 12, "O": 61, "Si": 26}, "structure": {"method": "A learned potential's quench, last relaxed in r²SCAN+rVV10 by our DFT code.", "cubic_cell_side_angstrom": 11.099, "positions_angstrom": {"B": [[6.33, 2.62, 11.03], [0.76, 0.28, 10.37]], "Na": [[1.14, 9.72, 8.13], [9.18, 6.74, 5.31], [10.56, 1.05, 7.74], [1.43, 10.89, 4.78], [5.69, 6.93, 7.56], [9.13, 0.84, 10.52], [4.36, 4.07, 3.8], [7.24, 9.23, 5.1], [3.34, 8.36, 10.37], [1.57, 4.96, 0.35], [2.12, 7.65, 6.15], [5.18, 5.96, 10.77]], "O": [[4.1, 6.29, 3.34], [3.75, 0.56, 0.22], [9.34, 9.79, 7.12], [10.05, 4.64, 7.1], [10.55, 1.8, 1.32], [7.72, 9.3, 9.08], [10.25, 0.31, 5.43], [10.95, 10.88, 9.59], [0.49, 6.09, 9.72], [2.25, 7.71, 8.52], [5.62, 1.15, 4.8], [3.12, 1.83, 5.34], [11.09, 10.21, 3.09], [2.83, 5.15, 9.27], [2.33, 2.75, 1.01], [1.66, 0.65, 7.13], [3.13, 8.56, 2.51], [3.69, 10.59, 4.12], [10.93, 4.26, 2.38], [5.2, 4.29, 8.53], [6.08, 1.6, 0.82], [0.38, 5.21, 4.88], [0.6, 9.19, 6.02], [3.84, 1.9, 2.96], [2.11, 3.75, 3.41], [7.72, 6.04, 1.32], [6.44, 4.36, 2.85], [5.38, 8.55, 3.86], [1.62, 1.34, 9.93], [1.26, 1.16, 2.89], [6.59, 2.32, 9.73], [1.36, 5.59, 7.19], [8.4, 10.95, 3.62], [3.07, 3.05, 7.58], [8.87, 8.29, 2.37], [5.91, 10.38, 10.57], [9.59, 10.61, 1.43], [8.02, 1.63, 5.59], [6.27, 3.69, 5.24], [6.39, 3.95, 0.32], [7.66, 4.03, 7.86], [5.44, 7.9, 9.62], [3.79, 2.85, 10.09], [9.78, 7.67, 8.58], [9.15, 5.25, 9.52], [1.05, 10.97, 0.59], [6.01, 2.07, 7.24], [6.37, 6.24, 4.66], [3.26, 6.53, 0.77], [4.22, 7.19, 5.87], [7.7, 7.75, 6.87], [9.47, 8.99, 4.57], [8.6, 3.48, 1.53], [9.66, 2.65, 8.96], [5.15, 10.38, 1.98], [0.92, 3.05, 6.26], [8.63, 4.87, 4.32], [9.7, 7.21, 0.09], [1.55, 6.26, 2.76], [9.69, 2.26, 3.71], [7.25, 8.35, 0.36]], "Si": [[9.21, 4.04, 8.41], [4.98, 7.06, 4.52], [4.09, 1.06, 4.33], [0.92, 4.89, 3.39], [3.66, 3.83, 8.82], [8.57, 8.57, 7.9], [10.03, 6.58, 9.74], [4.33, 9.51, 3.07], [6.51, 2.16, 5.71], [7.36, 4.49, 1.54], [3.01, 6.91, 2.27], [9.47, 9.75, 2.92], [7.09, 4.81, 4.32], [0.02, 0.24, 1.81], [2.28, 2.33, 2.58], [6.41, 3.18, 8.36], [10.26, 9.75, 5.76], [5.27, 0.18, 0.63], [2.83, 1.8, 10.86], [6.53, 8.93, 10.12], [9.09, 1.01, 4.54], [1.74, 6.24, 8.65], [8.42, 7.5, 1.05], [2.16, 2.04, 6.68], [9.93, 2.94, 2.27], [0.38, 4.56, 6.38]]}}, "density": {"method": "The volume that VASP's r²SCAN+rVV10 gave after the learned potential's quench.", "known_error": "It was 4% from the measured density (root mean square) in 45 oxide glasses and dense films.", "g_per_cm3": 2.43}, "thermal_conductivity": {"method": "Calculated by the harmonic theory of Allen and Feldman, in r²SCAN+rVV10 without spin, by our plane-wave PAW DFT code. That relaxed the cell's atoms again at its volume, to 0.003 eV/Å, and found its force constants by perturbation theory, at 500 eV and Γ. They were interpolated to 4×4×4 wavevectors, with the long-ranged forces of the Born charges. A mode's diffusivity sums its couplings to the others by the heat flux, and we gave that sum's delta function a Gaussian's standard deviation of 1.4 meV, which is four spacings of the lower half of the modes. The modes have Bose–Einstein statistics, and the structure is frozen at every temperature. Anharmonicity, the long free paths of sound waves, any electrons' heat and a film's interfaces are left out.", "known_error": "It usually reads low, and it failed its check on films. For about 55 bulk oxide glasses at room temperature, it gave a median 0.8 of the measured value, and 0.65 to 1.1 for eight in ten. About a quarter of those were measured as diffusivities, which we multiplied by our own heat capacities. For 19 oxide and nitride films the median was 0.8 too, but that range was 0.5 to 1.6, and it predicted the changes between one laboratory's films no better than assuming none. In–Zn and In–Ga–Zn oxides read 0.45 to 0.75, and no oxide of Hf or Zr could be checked. Other temperatures are nearly unchecked, and the cold values can be much lower still, as Si₃N₄'s was at 100 K.", "at_300_k_w_per_m_k": 0.877, "along_x_y_and_z_at_300_k_w_per_m_k": [0.851, 0.9, 0.882], "by_temperature_w_per_m_k": {"100 K": 0.464, "150 K": 0.627, "200 K": 0.739, "250 K": 0.818, "300 K": 0.877, "400 K": 0.958, "500 K": 1.01, "600 K": 1.04}}, "dielectric_response": {"method": "Perturbation theory in r²SCAN+rVV10 by our DFT code, on a shifted 2×2×2 mesh, with the ions' part from the harmonic modes at Γ. One soft mode can dominate that part in a cell.", "known_error": "These weren't themselves checked against measurements. In 356 oxide cells both constants were a median 2% above those of a method in VASP, whose static constant erred by about 25% against measured oxides. That one was 1.6 to 1.8 times too high for five of nine films with much La or Zr, and only 0.4 to 0.6 of the four highest measured constants, those of Nb₂O₅, SrTa₂O₆, LaLuO₃ and a bismuth borate.", "electronic_dielectric_constant": 2.27, "static_dielectric_constant": 5.54, "mean_born_charges_e": {"B": 2.09, "Na": 1.07, "O": -1.62, "Si": 3.14}}, "run_times": ["r²SCAN+rVV10 relaxation, perturbation theory with a field and Allen–Feldman sums in our DFT code (101 atoms): 414 s on 16 vCPUs (AMD EPYC)."]}